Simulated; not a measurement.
{"formula": "RbLi2InBr6", "space_group": "R-3", "property": "electric field gradients and quadrupole couplings", "method": {"name": "r²SCAN+rVV10", "program": "dft", "known_error": "In our tests on 74 crystals, 83 quadrupole couplings of various elements lay typically 10% from the measured ones, and within 25% four times in five, though small ones can be far off."}, "notes": ["The gradients are for atoms at rest. Vzz is the tensor's principal value of largest size. A coupling is the size of eQVzz/h, for the isotope's tabulated quadrupole moment Q (Stone, IAEA, INDC(NDS)-0833, 2021).", "Spin–orbit coupling is left out, which can move the gradients at and beside In. In our tests it moved some heavy elements' by next to nothing, and Bi's in Bi₂Se₃ by over half.", "The remaining notes are on the crystal's structure and ground state.", "The gap of a halide in r²SCAN+rVV10 is typically 25 to 35% too narrow, by our tests."], "values": {"sites": {"Rb": {"Vzz_1e21_V_per_m2": -3.37, "asymmetry": 0.0, "isotope": "87Rb", "quadrupole_coupling_size_MHz": 10.9, "highest_NQR_line_MHz": 5.44}, "Li": {"Vzz_1e21_V_per_m2": 0.006, "asymmetry": 0.0, "isotope": "7Li", "quadrupole_coupling_size_MHz": 0.0054, "highest_NQR_line_MHz": 0.0027}, "In": {"Vzz_1e21_V_per_m2": 0.31, "asymmetry": 0.0, "isotope": "115In", "quadrupole_coupling_size_MHz": 5.78, "highest_NQR_line_MHz": 0.964}, "Br": {"Vzz_1e21_V_per_m2": 21.7, "asymmetry": 0.06, "Vzz_axis": "towards a neighbouring In", "isotope": "79Br", "quadrupole_coupling_size_MHz": 162, "highest_NQR_line_MHz": 81.0}}}, "structure": {"cell": {"a": 6.759, "c": 24.234}, "sites": [["Rb", "3a", 0, 0, 0], ["Li", "6c", 0, 0, 0.1688], ["In", "3b", 0, 0, 0.5], ["Br", "18f", 0.0043, 0.3297, 0.4373]], "relaxed_in": "r²SCAN+rVV10", "starting_structure": "a calculated one from the Alexandria database"}, "ground_state": {"method": "r²SCAN+rVV10", "program": "dft", "energy_above_hull_meV_per_atom": 18, "magnetic_order": "none"}, "notes_on_the_results": {"notes": ["Among the atoms of Br, Vzz lies along 3 different directions.", "By Löwdin's projections, Br's p orbital along the axis of Vzz holds 1.69 electrons, and the two across it 1.92 each on average. These counts move charge from anions to cations, so they compare only between sites with like neighbours, and to about 0.03 electron. In our tests such counts followed large changes of a gradient, but not always those of about 10%."]}, "run_times": {"this_property": ["r²SCAN+rVV10 single point with electric field gradients (10 atoms, 196 k-points): 9 s on 16 vCPUs (Intel Xeon).", "r²SCAN+rVV10 single point (10 atoms, 196 k-points): 11 s on 16 vCPUs (Intel Xeon).", "Together these used 5.3 vCPU-minutes."]}}